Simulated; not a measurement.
{"formula": "CrGeS3", "space_group": "R-3", "property": "magnetic ground state among collinear orders", "method": {"name": "r²SCAN+rVV10", "program": "dft", "known_error": "On insulators without a U in our tests, it told rightly whether a magnet has a net moment or is an antiferromagnet in 124 of 135, missed measured ordered moments by 0.4 μB on average, and gave an order to 9 of 22 that really have none. Its competing phases and elements may have used one too. Put on one zero, their energies agreed within 0.13 meV per atom in nine of ten, but about one magnetic run in fifty ended in another state."}, "notes": ["The moments are spins alone, and a site's is that within a sphere whose radius is about 0.4 of its atom's shortest bond.", "Without a U, the gap in r²SCAN+rVV10 of a compound with moments on an open d shell can be several times too narrow."], "caution": "Some of these results are doubtful; see the notes after them.", "structure": {"cell": {"a": 5.987, "c": 18.722}, "sites": [["Cr", "6c", 0, 0, 0.1661], ["Ge", "6c", 0, 0, 0.4384], ["S", "18f", 0.0021, 0.3677, 0.4175]], "relaxed_in": "r²SCAN+rVV10", "starting_structure": "a calculated one from the Alexandria database"}, "values": {"magnetic_order": "antiferromagnetic", "kind_of_order_is_decided_in_this_method": true, "net_moment_μB_per_formula_unit": 0.0, "site_moments_μB": {"Cr": [2.75, -2.75]}, "list_of_orders": [{"order": "parallel spins", "energy_meV_per_magnetic_atom": 0}, {"order": "spins opposed in 2/3 of the Cr–Cr pairs at 3.48 Å and all at 6.16 Å", "energy_meV_per_magnetic_atom": 0.9}, {"order": "spins opposed in none of the Cr–Cr pairs at 3.48 Å and half at 6.16 Å", "energy_meV_per_magnetic_atom": 1.2}, {"order": "the ground state's order (spins opposed in all of the Cr–Cr pairs at 3.48 Å and all at 6.16 Å)", "energy_meV_per_magnetic_atom": 1.8}]}, "ground_state": {"method": "r²SCAN+rVV10", "program": "dft", "energy_above_hull_meV_per_atom": 30}, "notes_on_the_results": {"notes": ["By their coarse meshes of k-points, the list's energies can be several meV off.", "Spins are opposed in all of the Cr–Cr pairs at 3.46 Å. The spins form alternating (101) layers, 1.7 to 3.3 Å apart.", "This is the lowest state found from 15 collinear starts. The list's distances and energies, per Cr, are from rougher runs with fewer k-points, on the structure relaxed from parallel spins. With the two compared states relaxed and with the full k-points, this state lies 3.2 meV per Cr below parallel spins. The list leaves out further states, from +2.2 up."]}}